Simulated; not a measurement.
{"formula": "Rb3LiTc2O8", "space_group": "P-3m1", "property": "refractive index and optical absorption", "method": {"name": "r²SCAN by independent particles, moved to HSE06's gap, without excitons, local fields, phonons or spin–orbit coupling", "program": "dft", "known_error": "We have no test on magnets, and in our tests on 54 other crystals with direct gaps over 1.2 eV, it missed the refractive index measured below the gap by 3% on average."}, "notes": ["The onsets share the error of HSE06's gap. In our one test on a magnet of a 4d or 5d metal HSE06's gap was about 2 eV wider than the measured one, and in 44 magnetic insulators of 3d metals it missed by 0.7 eV on average.", "The remaining notes are on the crystal's structure and ground state.", "r²SCAN can choose the wrong magnetic order, or give one to a crystal that really has none."], "caution": "Some of these results are doubtful; see the notes after them.", "structure": {"cell": {"a": 5.965, "c": 7.815}, "sites": [["Rb", "1a", 0, 0, 0], ["Rb", "2d", "1/3", "2/3", 0.3412], ["Li", "1b", 0, 0, 0.5], ["Tc", "2d", "1/3", "2/3", 0.7689], ["O", "2d", "1/3", "2/3", 0.9919], ["O", "6i", 0.1739, 0.8261, 0.6837]], "relaxed_in": "r²SCAN", "starting_structure": "a calculated one from the Alexandria database"}, "values": {"refractive_index_at_long_wavelengths": 1.95, "electronic_permittivity": 3.82, "refractive_index_at_589_nm": 1.43, "refractive_index_at_589_nm_by_polarisation": {"across c": 1.25, "along c": 1.75}, "birefringence_at_long_wavelengths": 0.093, "birefringence_at_589_nm": 0.7, "abbe_number": null, "onset_of_direct_absorption_at_1_per_μm_eV": 1.74, "onset_above_band_gap_eV": 0.02, "onset_of_direct_absorption_at_10_per_μm_eV": 1.76, "direct_absorption_at_589_nm_per_μm": 3.2, "efficiency_of_an_ideal_solar_cell_0.5_μm_thick_by_direct_absorption_percent": 18.5}, "ground_state": {"method": "r²SCAN", "program": "dft", "energy_above_hull_meV_per_atom": 51, "magnetic_order": "antiferromagnetic", "kind_of_order_is_decided_in_this_method": false}, "notes_on_the_results": {"notes": ["Every transition is moved up by 1.42 eV, which makes the least direct gap 1.74 eV, as in HSE06. That is also its band gap, to within 0.02 eV.", "The transition across r²SCAN's least direct gap is forbidden or nearly so: its Kane energy 2|p|²/m is under 0.01 eV. No transition at that point up to 3.0 eV higher has a mean Kane energy of 1 eV. But absorption is strong just above that gap, so the transition across the least direct gap doesn't describe the edge.", "The polarisations' onsets lie close together: their spread, from where one reaches 1 per μm to where all do, is 0.03 eV.", "Up to 9 eV, the mean ε₂, smoothed by 0.1 eV, has 7 peaks, of which the lowest in energy and the most prominent are 3.6 at 1.8 eV, 3.6 at 5.6 eV, 3.6 at 6.2 eV and 4.4 at 7.8 eV.", "Light of 589 nm lies above the direct gap, so the index there is the real part of a complex one, which we haven't tested and which can change fast with the wavelength. The mean index rises by 0.0920 from 656 to 486 nm, for an Abbe number of 4.8, which doesn't count, since the crystal absorbs at or near those wavelengths.", "Sunlight (AM1.5G) offers 21.8 mA/cm² above the band gap of 1.73 eV, of which a film 500 nm thick on a mirror, with no reflection at its front, absorbs 14.2. With only the radiative loss of a perfect absorber with that gap, a film's efficiency would be 18.5%. That is as uncertain as the absorption near the edge.", "The shift exceeds the gap that it corrects, so the strength of the absorption near the edge is uncertain. Where that absorption is strong, the index is uncertain too, even at long wavelengths. In a magnet one shift for all transitions is crude, and those within an ion's own shell, which colour many such crystals, are missing. Its magnetic order, with its orbitals, has less symmetry than the given structure, and so adds to any difference between polarisations. Domains, or warmth, would average that part out.", "The order of its spins splits polarisations that the given structure makes alike, so the spread of the onsets is unsure, and the birefringence may owe something to that order.", "HSE06 can hold up moments and open a false gap in a compound of a 4d or 5d metal that is really a metal, as many ruthenates and molybdates are.", "The remaining notes are on the crystal's structure and ground state.", "The magnetic order is undecided, since the lowest states are too close to rank with confidence.", "A distortion to a lower symmetry strains the crystal by up to 1.2% and shifts atoms by up to 0.10 Å, which is averaged out in the structure that is given.", "Without a U, the gap in r²SCAN of a compound with moments on an open d shell can be several times too narrow."]}, "run_times": {"this_property": ["HSE06 single point with band energies (28 atoms, 24 k-points, bands at 5 k-points, spin-polarised): 78 s on 32 vCPUs (Intel Xeon).", "r²SCAN single point with independent-particle optics (28 atoms, 98 k-points, 225 bands, k·p interpolation between the k-points, spin-polarised): 98 s on 16 vCPUs (Intel Xeon).", "r²SCAN single point with independent-particle optics (28 atoms, 98 k-points, 1 k-point for the optics, 53 empty bands, spin-polarised): 55 s on 16 vCPUs (Intel Xeon).", "Together these used 82 vCPU-minutes."]}}